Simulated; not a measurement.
{"formula": "Co4Ir3", "space_group": "Immm", "property": "plasma frequency and Fermi velocity", "method": {"name": "r²SCAN", "program": "The DFT code and BoltzTraP2 26.3.1", "known_error": "In our tests on 28 metals, its plasma frequencies missed the measured ones by 13% in the median and were mostly too high, most of all in the magnets Fe and FeSn, at 1.7 and 2.6 times the measured."}, "notes": ["BoltzTraP2 interpolated the bands from 1404 irreducible k-points. The sums over the Fermi surface are at 300 K, without spin–orbit coupling. The plasma frequency is Drude's, unscreened. All electrons are taken to have one mean free path λ, which isn't calculated. Correlations that make electrons heavier are left out.", "These are the figures of the magnetic order that is given, and can change much with that order.", "The remaining notes are on the crystal's structure and ground state.", "r²SCAN puts the magnetic metals Cr, Fe and Co too low in energy beside many of their compounds, so one that has been made can seem unstable, most of all where that element is among its competing phases.", "r²SCAN can give a metal moments that are too large, or that the real one lacks, and can choose the wrong order."], "structure": {"cell": {"a": 2.655, "b": 3.606, "c": 18.316}, "sites": [["Co", "4i", 0, 0, 0.2854], ["Co", "4i", 0, 0, 0.4276], ["Ir", "2a", 0, 0, 0], ["Ir", "4i", 0, 0, 0.1454]], "relaxed_in": "r²SCAN", "starting_structure": "a calculated one from the Alexandria database"}, "values": {"plasma_frequency_eV": 4.16, "rms_fermi_velocity_1e5_m_per_s": 2.73, "resistivity_times_mean_free_path_1e-16_ohm_m2": 8.65, "lowest_plasma_frequency_eV": 2.24, "highest_plasma_frequency_eV": 5.36, "resistivity_times_mean_free_path_along_best_axis_1e-16_ohm_m2": 5.57, "resistivity_times_mean_free_path_along_worst_axis_1e-16_ohm_m2": 28.1}, "ground_state": {"method": "r²SCAN", "program": "dft", "energy_above_hull_meV_per_atom": 78, "magnetic_order": "antiferromagnetic"}, "notes_on_the_results": {"notes": ["The plasma frequency is 5.36 eV along a, 4.25 along b and 2.24 along c, with a root mean square of 4.16.", "The resistivity times λ is 5.57 × 10⁻¹⁶ Ω m² along a, 7.60 along b and 28.1 along c, with a harmonic mean of 8.65."]}, "run_times": {"this_property": ["r²SCAN single point with band energies, 12 runs (14 atoms, 576 k-points, spin-polarised): from 38 s to 2.5 min (both of those: bands at 281 k-points) on 16 vCPUs, summing to 13 min.", "BoltzTraP2, band interpolation and Boltzmann transport, 4 runs (14 atoms, 40 bands): from 8 s (100 irreducible k-points) to 25 s (1,404 irreducible k-points) on 4 vCPUs (AMD EPYC), summing to 54 s.", "Together these used 3.5 vCPU-hours."]}}